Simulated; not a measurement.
{"formula": "SrIn2Si2O8", "space_group": "P2_1/c", "property": "Bader charges", "method": {"name": "r²SCAN, with Bader's analysis of the density", "program": "our DFT code", "known_error": "In our tests on over 100 crystals, our DFT code's and VASP's mean charges of an element differed by 0.01 e in the median, and by about 0.3 e at most, in perchlorates, where our DFT code's match a calculation with all the electrons."}, "notes": ["Sites are numbered by element in the order of the structure's list, and are given only where an element's atoms differ by 0.05 e or more.", "A Bader charge is not an oxidation state: in a salt it's usually smaller, and in an alloy it also counts how the atoms share the space.", "Our own script averages the atoms' charges, and gives any maximum of the density on a bond between two like atoms of a non-metal or metalloid to those atoms.", "The remaining notes are on the crystal's structure and ground state.", "The gap in r²SCAN is typically 20 to 30% too narrow, by our tests."], "values": {"mean_charges_e": {"Sr": 1.71, "In": 1.98, "Si": 3.31, "O": -1.54}, "charges_of_unlike_sites_e": {"O1": -1.51, "O2": -1.55, "O3": -1.54, "O4": -1.55, "O5": -1.51, "O6": -1.53, "O7": -1.56, "O8": -1.53}, "mean_basin_volumes_Å3": {"Sr": 17.8, "In": 13.9, "Si": 2.8, "O": 17.6}}, "structure": {"cell": {"a": 8.53, "b": 9.529, "c": 9.653, "beta": 93.48}, "sites": [["Sr", "4e", 0.251, 0.071, 0.0914], ["In", "4e", 0.0787, 0.6651, 0.0334], ["In", "4e", 0.4154, 0.0573, 0.7037], ["Si", "4e", 0.0472, 0.1051, 0.7477], ["Si", "4e", 0.4783, 0.7081, 0.0784], ["O", "4e", 0.037, 0.0157, 0.3541], ["O", "4e", 0.0647, 0.6376, 0.6256], ["O", "4e", 0.0576, 0.2373, 0.6401], ["O", "4e", 0.2176, 0.0587, 0.817], ["O", "4e", 0.3136, 0.617, 0.0516], ["O", "4e", 0.4199, 0.2115, 0.5579], ["O", "4e", 0.4461, 0.6314, 0.6236], ["O", "4e", 0.4319, 0.1136, 0.3003]], "relaxed_in": "r²SCAN", "starting_structure": "a calculated one from the Open Quantum Materials Database"}, "ground_state": {"method": "r²SCAN", "program": "our DFT code", "energy_above_hull_meV_per_atom": 72, "magnetic_order": "none"}, "run_times": {"this_property": ["Our DFT code, r²SCAN single point with Bader charges (52 atoms, 54 k-points): 35 s on 16 vCPUs (AMD EPYC)."]}}